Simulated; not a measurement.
{"material": "amorphous SiO₂/largely crystalline HfO₂ with an oxide layer of 75% Sm and 25% Zr", "family": "dipole layers between amorphous silica and largely crystalline hafnia", "design": {"dopant": "Zr", "codopant": "Sm", "share": 75}, "added_cations_1e14_per_cm2": {"Sm": 5.44, "Zr": 1.81}, "method": "Learned potentials made this structure. NEP89 quenched the two films, and PET-MAD relaxed them, and then, with every mass set to 25 u, melted the middle of the stack at 5000 K, held it at 3200 K for 4.5 ps, cooled it to 1400 K in 9 ps and then to 100 K, and relaxed it. r²SCAN in our DFT code at 500 eV (PAW, Γ point, dipole correction) then relaxed it for up to 12 steps, towards 0.12 eV/Å. Atoms tagged 0 stayed where the potentials put them, and those tagged 2 moved as one body. The undoped stacks' and crystalline oxides' values were calculated beforehand in our DFT code, with the same PAW files. A threshold shift is the vacuum step of a blank, which is the same stack with a layer of HfO₂, less this stack's. The learned potential is poor for open 4f shells, so it melted Y in place of Sm, and only the DFT relaxation tells the two apart. There Sm is trivalent, with its 4f electrons held in the core, so their levels are left out of the gap.", "check_against_measurements": "This method missed its check: for six elements, differences between mean shifts were 0.32 V off, where 0.25 was allowed and predicting no change gives 0.44. That supports a large change's direction, and not its size. The other quantities are unchecked. No measured shift was compared for Sm. No measured shift was compared for Zr.", "limits": "There is no silicon channel, gate metal or fixed charge, and the layer was put at the interface by hand. The potentials have no explicit long-range electrostatics. PET-MAD's energies favour large dipoles more than r²SCAN's do, so it probably exaggerates differences between layers. The slab's free faces can set its gap. The melt's height is fixed by an assumed volume for each oxide, which the added thickness mostly repeats.", "note": "This is one small glass. Its step scatters from glass to glass by 0.6 to 1.2 V, depending on the layer, so only the mean of many is a prediction. A state's shares are as our DFT code divides it among the atoms, and another division would give other shares.", "caution": "Some of these results are doubtful; see the notes after them.", "zero_of_the_shifts": "The blank only adds HfO₂ to HfO₂, which should shift nothing, yet its vacuum step lies 0.26 ± 0.05 V from that of the stack with no layer, for an unknown cause. So the zero of these shifts is unsure by about that much, and those from the blank were mostly more negative than the measured ones.", "threshold_shift_of_all_cells_V": {"mean": -0.406, "standard_error": 0.067, "cells": 128, "mean_from_the_stack_with_no_layer": -0.142}, "r2SCAN": {"vacuum_step_hafnia_less_silica_eV": -0.831, "slab_gap_eV": 4.424, "highest_filled_state_shares": {"O": 0.95, "Si": 0.0, "Hf": 0.02, "Sm": 0.02, "Zr": 0.01}, "lowest_empty_state_shares": {"O": 0.4, "Si": 0.0, "Hf": 0.6, "Sm": 0.0, "Zr": 0.0}, "threshold_shift_V": -0.865, "largest_force_left_eV_per_angstrom": 0.196, "dopants": {"Sm": {"effective_coordination_number": 5.09, "oxygen_bond_angstrom": 2.306, "share_of_its_oxygens_on_Si": 0.46, "share_of_its_oxygens_on_Hf": 0.46}, "Zr": {"effective_coordination_number": 4.81, "oxygen_bond_angstrom": 2.068, "share_of_its_oxygens_on_Si": 0.4, "share_of_its_oxygens_on_Hf": 0.4}}, "Si_O_Si_bridges": 42, "oxygens_on_one_Si": 13, "O_O_bonds": 0}, "structure_from_the_learned_potentials": {"cell_angstrom": [10.5, 10.5, 29.0], "elements": "O O O O O Si Si O O O O O O O Si O O Si O O O Si Si Si Si O O Si O O O Si O Si O O O O O O O Si O O O Si O Si O O Si Si O O Si O Si O O Si Si O O O Si O Si O O Si O Si O O O O Hf Hf O Hf Hf O O O O O O O O Hf O O Hf Hf O Hf O Hf Hf O O O Hf O Hf Hf O Hf O Hf O O O O Hf O Hf Hf O Hf O Hf O Hf O O O O O O O O O O O O O O O Hf Hf Hf O O O O O Sm Sm O O O Sm O Zr O O O O Zr O Sm Sm Sm O", "tags": "000100001100000111100001011101001111100100100110101111101101001110011110211212212211111222212122211111211222112122121222111211122212112221212112111111111111111111111", "positions_angstrom": [[8.595, 2.858, 5.027], [7.49, 2.323, 7.338], [4.572, 2.184, 7.622], [4.212, 6.88, 12.032], [8.938, 7.068, 8.279], [7.246, 3.088, 5.929], [4.482, 1.883, 6.033], [7.182, 4.684, 6.211], [5.309, 4.572, 14.961], [4.796, 0.02, 9.198], [0.291, 10.341, 7.692], [3.583, 8.041, 5.576], [9.866, 8.601, 5.986], [5.073, 6.066, 6.14], [10.054, 2.414, 5.63], [6.754, 4.109, 11.931], [1.637, 7.054, 11.493], [4.722, 1.673, 9.194], [3.416, 2.01, 10.102], [5.875, 2.416, 5.349], [7.478, 7.368, 6.177], [3.532, 6.531, 6.18], [8.811, 2.454, 8.26], [3.25, 2.627, 13.462], [6.568, 6.095, 6.714], [9.228, 3.569, 9.338], [2.274, 10.294, 10.209], [3.035, 0.86, 11.25], [2.935, 6.519, 7.7], [3.179, 5.474, 9.99], [10.207, 0.818, 5.292], [3.209, 9.513, 6.163], [2.306, 1.7, 12.454], [8.793, 8.64, 11.165], [9.177, 3.818, 15.163], [4.216, 10.45, 11.874], [8.923, 1.112, 9.15], [2.65, 5.409, 5.366], [6.499, 6.269, 8.335], [5.917, 2.3, 10.119], [4.184, 0.282, 5.788], [2.167, 3.931, 5.907], [0.718, 5.455, 9.069], [8.343, 9.506, 7.804], [10.048, 2.59, 7.24], [7.741, 6.715, 9.31], [4.55, 3.049, 12.483], [9.527, 10.202, 8.702], [8.518, 5.675, 10.2], [0.786, 3.398, 5.203], [3.113, 6.878, 10.875], [3.487, 8.239, 16.819], [9.746, 9.324, 10.046], [3.72, 8.131, 9.99], [0.306, 6.386, 12.207], [2.064, 4.099, 7.541], [3.44, 9.577, 9.306], [4.328, 9.267, 15.712], [1.741, 9.798, 5.568], [9.935, 4.89, 9.937], [8.673, 8.107, 7.01], [3.147, 9.31, 7.765], [9.637, 7.531, 11.954], [6.277, 7.236, 13.644], [7.506, 0.273, 13.327], [3.262, 2.797, 5.502], [2.335, 5.307, 8.612], [7.428, 7.951, 10.384], [6.828, 1.497, 12.494], [6.053, 2.694, 11.735], [6.316, 9.838, 13.907], [0.245, 10.005, 6.102], [4.028, 2.734, 23.906], [5.125, 6.314, 20.171], [6.964, 2.65, 16.52], [1.587, 2.733, 23.966], [9.013, 0.985, 19.857], [2.736, 4.482, 23.541], [9.236, 7.982, 21.952], [1.07, 9.767, 18.49], [0.148, 6.232, 22.442], [9.277, 9.737, 23.902], [2.603, 2.713, 20.073], [4.772, 8.417, 18.051], [10.277, 0.883, 18.171], [5.108, 9.741, 20.272], [8.634, 0.714, 14.348], [9.276, 2.736, 23.905], [6.835, 2.734, 23.959], [2.735, 0.982, 23.54], [6.516, 0.985, 22.141], [7.908, 9.797, 20.098], [7.982, 4.484, 23.533], [3.725, 4.42, 19.828], [1.586, 9.73, 23.965], [0.149, 2.734, 22.436], [9.239, 0.99, 21.948], [1.109, 2.744, 18.461], [3.74, 0.992, 19.841], [7.671, 1.021, 18.285], [5.036, 1.032, 18.203], [6.965, 9.561, 16.586], [2.735, 7.981, 23.542], [5.133, 2.723, 20.228], [1.115, 6.115, 18.527], [5.398, 6.234, 22.432], [6.512, 4.485, 22.142], [7.983, 7.983, 23.534], [7.613, 4.54, 18.203], [6.463, 2.723, 18.491], [3.988, 0.985, 21.954], [2.559, 6.143, 20.092], [6.836, 6.235, 23.958], [4.029, 9.737, 23.912], [9.018, 7.988, 19.872], [3.987, 7.988, 21.955], [3.728, 7.924, 19.84], [7.985, 0.985, 23.532], [1.264, 0.983, 22.15], [0.151, 9.732, 22.435], [10.389, 6.23, 20.278], [9.005, 4.474, 19.862], [10.404, 2.664, 20.236], [5.398, 2.734, 22.433], [7.42, 7.983, 18.622], [7.897, 6.163, 20.119], [1.3, 5.65, 16.393], [1.262, 4.485, 22.155], [1.588, 6.232, 23.973], [4.031, 6.234, 23.909], [10.409, 9.77, 20.284], [6.836, 9.735, 23.96], [2.64, 7.423, 18.064], [2.574, 9.637, 19.84], [9.233, 4.49, 21.95], [3.984, 4.488, 21.952], [9.277, 6.233, 23.913], [0.778, 2.725, 16.414], [1.264, 7.978, 22.153], [6.503, 9.799, 18.52], [5.397, 9.735, 22.436], [6.501, 6.207, 18.6], [7.857, 2.764, 20.022], [6.514, 7.985, 22.143], [3.756, 1.861, 14.756], [10.473, 7.981, 18.359], [2.437, 4.36, 18.211], [8.964, 1.746, 16.172], [5.574, 8.769, 12.102], [2.473, 3.952, 14.082], [0.016, 4.951, 11.45], [2.363, 1.073, 18.216], [7.284, 4.633, 15.81], [2.227, 9.393, 16.802], [0.588, 4.437, 15.055], [0.399, 6.007, 13.739], [8.015, 9.716, 12.088], [5.032, 4.496, 18.157], [10.338, 4.461, 18.371], [6.061, 8.224, 15.449], [6.697, 6.587, 16.584], [3.603, 4.888, 16.238], [5.36, 5.314, 12.997], [3.649, 0.663, 16.406], [3.988, 6.945, 15.937]]}, "structure_after_r2SCAN": {"cell_angstrom": [10.5, 10.5, 29.0], "elements": "O O O O O Si Si O O O O O O O Si O O Si O O O Si Si Si Si O O Si O O O Si O Si O O O O O O O Si O O O Si O Si O O Si Si O O Si O Si O O Si Si O O O Si O Si O O Si O Si O O O O Hf Hf O Hf Hf O O O O O O O O Hf O O Hf Hf O Hf O Hf Hf O O O Hf O Hf Hf O Hf O Hf O O O O Hf O Hf Hf O Hf O Hf O Hf O O O O O O O O O O O O O O O Hf Hf Hf O O O O O Sm Sm O O O Sm O Zr O O O O Zr O Sm Sm Sm O", "tags": "000100001100000111100001011101001111100100100110101111101101001110011110211212212211111222212122211111211222112122121222111211122212112221212112111111111111111111111", "positions_angstrom": [[8.595, 2.858, 5.027], [7.49, 2.323, 7.338], [4.572, 2.184, 7.622], [4.497, 6.842, 11.912], [8.938, 7.068, 8.279], [7.246, 3.088, 5.929], [4.482, 1.883, 6.033], [7.182, 4.684, 6.211], [6.082, 4.459, 14.81], [4.823, -0.024, 9.193], [0.291, 10.341, 7.692], [3.583, 8.041, 5.576], [9.866, 8.601, 5.986], [5.073, 6.066, 6.14], [10.054, 2.414, 5.63], [7.161, 3.99, 11.713], [1.832, 6.875, 11.722], [4.808, 1.634, 9.148], [3.555, 2.035, 10.086], [5.875, 2.416, 5.349], [7.478, 7.368, 6.177], [3.532, 6.531, 6.18], [8.811, 2.454, 8.26], [3.67, 2.704, 13.293], [6.568, 6.095, 6.714], [9.252, 3.569, 9.324], [2.321, 10.379, 10.225], [3.145, 0.916, 11.243], [2.935, 6.519, 7.7], [3.215, 5.448, 9.971], [10.207, 0.818, 5.292], [3.209, 9.513, 6.163], [2.535, 1.836, 12.452], [8.969, 8.516, 11.109], [10.104, 3.327, 15.477], [4.293, 10.498, 11.886], [8.935, 1.109, 9.159], [2.65, 5.409, 5.366], [6.499, 6.269, 8.335], [6.101, 2.255, 9.914], [4.184, 0.282, 5.788], [2.167, 3.931, 5.907], [0.729, 5.48, 9.074], [8.343, 9.506, 7.804], [10.048, 2.59, 7.24], [7.765, 6.681, 9.299], [4.882, 3.073, 12.222], [9.527, 10.202, 8.702], [8.572, 5.674, 10.2], [0.786, 3.398, 5.203], [3.234, 6.813, 10.921], [4.212, 8.177, 16.722], [9.857, 9.233, 9.96], [3.61, 8.13, 10.008], [0.426, 6.232, 12.288], [2.064, 4.099, 7.541], [3.426, 9.578, 9.316], [5.029, 9.184, 15.602], [1.741, 9.798, 5.568], [9.972, 4.868, 9.946], [8.673, 8.107, 7.01], [3.147, 9.31, 7.765], [9.814, 7.429, 11.936], [6.749, 7.311, 13.538], [7.833, 0.293, 13.117], [3.262, 2.797, 5.502], [2.335, 5.307, 8.612], [7.525, 7.907, 10.386], [7.035, 1.377, 12.206], [6.344, 2.648, 11.504], [6.708, 9.927, 13.881], [0.245, 10.005, 6.102], [4.893, 2.678, 23.805], [5.976, 6.266, 20.042], [7.493, 2.493, 16.426], [2.451, 2.678, 23.866], [9.858, 0.943, 19.764], [3.6, 4.427, 23.44], [10.101, 7.927, 21.852], [1.886, 9.73, 18.414], [1.012, 6.176, 22.342], [10.141, 9.682, 23.802], [3.456, 2.691, 19.94], [5.568, 8.377, 17.911], [11.061, 0.838, 18.008], [5.959, 9.678, 20.17], [9.065, 0.796, 13.95], [10.141, 2.681, 23.804], [7.699, 2.679, 23.859], [3.6, 0.927, 23.439], [7.38, 0.929, 22.041], [8.743, 9.726, 19.995], [8.846, 4.428, 23.433], [4.566, 4.448, 19.769], [2.451, 9.675, 23.864], [1.014, 2.679, 22.336], [10.103, 0.935, 21.848], [2.018, 2.746, 18.383], [4.546, 0.924, 19.756], [8.401, 0.958, 18.278], [5.802, 0.968, 18.131], [7.789, 9.626, 16.432], [3.6, 7.926, 23.442], [5.968, 2.673, 20.16], [1.9, 6.105, 18.445], [6.262, 6.179, 22.332], [7.376, 4.429, 22.042], [8.847, 7.928, 23.434], [8.412, 4.439, 18.057], [7.22, 2.687, 18.458], [4.853, 0.929, 21.854], [3.4, 6.167, 20.08], [7.7, 6.18, 23.857], [4.893, 9.681, 23.811], [9.813, 7.928, 19.767], [4.852, 7.933, 21.855], [4.553, 7.878, 19.756], [8.85, 0.929, 23.431], [2.128, 0.928, 22.05], [1.016, 9.676, 22.335], [11.21, 6.16, 20.18], [9.837, 4.4, 19.746], [11.247, 2.602, 20.14], [6.262, 2.679, 22.333], [8.226, 7.931, 18.472], [8.723, 6.096, 19.954], [1.976, 5.702, 16.33], [2.126, 4.43, 22.054], [2.453, 6.176, 23.872], [4.896, 6.179, 23.808], [11.245, 9.75, 20.188], [7.701, 9.68, 23.86], [3.396, 7.45, 18.032], [3.407, 9.588, 19.782], [10.098, 4.435, 21.849], [4.849, 4.433, 21.852], [10.141, 6.178, 23.813], [2.356, 2.936, 16.352], [2.128, 7.923, 22.053], [7.284, 9.724, 18.464], [6.262, 9.68, 22.336], [7.322, 6.131, 18.438], [8.69, 2.719, 19.938], [7.378, 7.93, 22.043], [4.331, 1.97, 14.531], [11.239, 7.958, 18.276], [3.225, 4.461, 18.247], [9.264, 1.147, 16.099], [5.77, 8.865, 12.065], [3.044, 4.115, 13.87], [0.079, 4.863, 11.444], [3.136, 0.982, 18.184], [8.132, 4.458, 15.635], [2.952, 9.343, 16.682], [1.281, 4.329, 15.124], [0.422, 5.77, 13.816], [8.248, 9.647, 11.974], [5.838, 4.416, 18.092], [11.158, 4.38, 18.248], [6.76, 8.176, 15.364], [7.482, 6.514, 16.416], [4.284, 4.641, 16.126], [5.856, 5.317, 12.868], [4.379, 0.704, 16.229], [4.688, 6.84, 15.895]]}, "notes_on_the_results": {"known_limit": "Where our DFT code holds a lanthanide's 4f shell in the core, it uses pslibrary's PAW files with an added f projector. That projector was set by agreement with VASP, so a repeat in VASP isn't wholly independent. "}, "run_times": ["melt and quench of 2 cells with the learned potential PET-MAD, 64 runs (165 atoms): 2,221 to 6,675 s each on 4 vCPUs (AMD EPYC, Intel Xeon).", "r²SCAN relaxation in our DFT code, 128 runs (165 atoms): 161 to 1,222 s each on 16 vCPUs (AMD EPYC, Intel Xeon).", "HSE06 single point in our DFT code, 4 runs (165 atoms): 526 to 1,057 s each on 16 vCPUs (AMD EPYC, Intel Xeon)."]}